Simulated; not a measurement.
{"formula": "Bi2MnTiO6", "space_group": "R3", "property": "refractive index and optical absorption", "method": {"name": "r²SCAN+U by independent particles, moved to HSE06's gap, without excitons, local fields, phonons or spin–orbit coupling", "program": "dft", "known_error": "We have no test on magnets, and in our tests on 54 other crystals with direct gaps over 1.2 eV, it missed the refractive index measured below the gap by 3% on average."}, "notes": ["In a magnet one shift for all transitions is crude, and those within an ion's own shell, which colour many such crystals, are missing. If p, d or f levels of Bi form a band edge, spin–orbit coupling mixes them, which can brighten a weak or forbidden transition, though not one that parity forbids, and can shrink the spread between polarisations.", "Spin–orbit coupling, which is left out, narrows the band gap by an estimated 0.40 eV, and may move the onsets by as much. A solar cell's efficiency could be far from this one.", "The onsets share the error of HSE06's gap. In our tests on 44 magnetic insulators of 3d metals, HSE06 missed the measured gap, mostly an edge of absorption, by 0.7 eV on average, and was usually too wide.", "The remaining notes are on the crystal's structure and ground state.", "In our tests on oxides, the gap in r²SCAN with a U missed measured ones by 0.5 eV on average, and was about as often too wide as too narrow.", "With spin–orbit coupling a gap in r²SCAN+U is usually too narrow, so it needn't be nearer the real one than the gap without.", "r²SCAN+U can choose the wrong magnetic order, or give one to a crystal that really has none."], "caution": "Some of these results are doubtful; see the notes after them.", "values": {"refractive_index_at_long_wavelengths": 2.4, "electronic_permittivity": 5.76, "refractive_index_at_589_nm": 2.52, "refractive_index_at_589_nm_by_polarisation": {"across c": 2.56, "along c": 2.43}, "birefringence_at_long_wavelengths": 0.101, "birefringence_at_589_nm": 0.129, "abbe_number": 15, "onset_of_direct_absorption_at_1_per_μm_eV": 3.38, "onset_above_band_gap_eV": 0.19, "onset_of_direct_absorption_at_10_per_μm_eV": 3.56, "direct_absorption_at_589_nm_per_μm": 0, "efficiency_of_an_ideal_solar_cell_0.5_μm_thick_by_direct_absorption_percent": 1.7}, "structure": {"cell": {"a": 5.677, "c": 14.164}, "sites": [["Bi", "3a", 0, 0, 0], ["Bi", "3a", 0, 0, 0.496], ["Mn", "3a", 0, 0, 0.7207], ["Ti", "3a", 0, 0, 0.2161], ["O", "9b", -0.0018, 0.5672, 0.9429], ["O", "9b", 0.0985, 0.3733, 0.7811]], "relaxed_in": "r²SCAN+U (U = 1.7 eV on Mn and 1.4 eV on Ti)", "starting_structure": "a calculated one from the Alexandria database"}, "ground_state": {"method": "r²SCAN+U", "program": "dft", "energy_above_hull_meV_per_atom": 22, "magnetic_order": "antiferromagnetic"}, "notes_on_the_results": {"notes": ["Every transition is moved up by 0.83 eV, which makes the least direct gap 3.35 eV, as in HSE06. The band gap in HSE06 is 3.19 eV, and without phonons nothing is absorbed between the two.", "The transition across r²SCAN+U's least direct gap is weak: its Kane energy 2|p|²/m is 0.06 eV, as a mean over polarisations (0.09 across c and 0.00 along c). The first transition at that point whose mean Kane energy is 1 eV or more lies 2.00 eV higher.", "Some polarisation reaches 1 per μm at 3.36 eV, and at 3.49 eV all of them do, a spread of 0.13 eV. By axis, it is first reached at 3.37 eV across c and 3.49 eV along c.", "Up to 10 eV, the mean ε₂, smoothed by 0.1 eV, has peaks of 3.4 at 3.8 eV, 6.0 at 4.8 eV and 8.6 at 7.5 eV.", "Sunlight (AM1.5G) offers 1.1 mA/cm² above the band gap of 3.19 eV, of which a film 500 nm thick on a mirror, with no reflection at its front, absorbs 0.7 by direct transitions. With only the radiative loss of a perfect absorber with that gap, a film's efficiency would be 1.7%.", "The order of its spins splits polarisations that the given structure makes alike, so the spread of the onsets is unsure, and the birefringence may owe something to that order."]}, "run_times": {"this_property": ["HSE06 single point with band energies (20 atoms, 32 k-points, bands at 2 k-points, spin-polarised): 72 s on 16 vCPUs (AMD EPYC).", "r²SCAN+U single point with independent-particle optics (20 atoms, 200 k-points, 171 bands, k·p interpolation between the k-points, spin-polarised): 3.5 min on 16 vCPUs (AMD EPYC).", "r²SCAN+U single point with independent-particle optics (20 atoms, 200 k-points, 1 k-point for the optics, 52 empty bands, spin-polarised): 2.6 min on 16 vCPUs (AMD EPYC).", "Together these used 2.0 vCPU-hours."]}}